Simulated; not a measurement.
{"formula": "BaDy2PdO5", "space_group": "P4/mbm", "property": "refractive index and optical absorption", "method": {"name": "r²SCAN by independent particles, moved to HSE06's gap, without excitons, local fields, phonons or spin–orbit coupling", "program": "our DFT code"}, "notes": ["The 4f electrons of Dy are held in the core, so every transition from or to them is missing, and the real crystal can absorb light below these onsets.", "If this gap lies between the filled and the empty d levels of Pd, excitations within that shell can absorb light far below it.", "The onsets share the error of HSE06's gap. We have no test on such crystals, and in our tests on nine compounds of Pd, Pt or Ir without moments, none an oxide, fluoride or chloride, HSE06 missed the measured gap by 0.3 eV on average, either way.", "Coordinates of k are in the reciprocal axes of the conventional cell.", "The remaining notes are on the crystal's structure and ground state.", "Dy is calculated as trivalent, with its 4f electrons held in the core, so their moment and levels are left out. Its PAW file is pslibrary's, regenerated with an added f projector that was set by agreement with VASP.", "The gap in r²SCAN is usually too narrow, but the 4f levels that are left out, above all Pr's and Tb's, can really lie inside a wide gap, and make the real one narrower still."], "structure": {"cell": {"a": 6.512, "c": 5.855}, "sites": [["Ba", "2a", 0, 0, 0], ["Dy", "4h", 0.1731, 0.6731, 0.5], ["Pd", "2d", 0, 0.5, 0], ["O", "2b", 0, 0, 0.5], ["O", "8k", 0.3591, 0.8591, 0.259]], "relaxed_in": "r²SCAN", "starting_structure": "a measured one from the Crystallography Open Database"}, "values": {"refractive_index_at_long_wavelengths": 2.15, "electronic_permittivity": 4.61, "refractive_index_at_589_nm": 2.2, "refractive_index_at_589_nm_by_polarisation": {"across c": 2.17, "along c": 2.27}, "birefringence_at_long_wavelengths": 0.084, "birefringence_at_589_nm": 0.101, "abbe_number": 29, "onset_of_direct_absorption_at_1_per_μm_eV": 4.09, "onset_above_band_gap_eV": 0.2, "onset_of_direct_absorption_at_10_per_μm_eV": 4.35, "direct_absorption_at_589_nm_per_μm": 0, "efficiency_of_an_ideal_solar_cell_0.5_μm_thick_by_direct_absorption_percent": 0.0}, "ground_state": {"method": "r²SCAN", "program": "our DFT code", "energy_above_hull_meV_per_atom": 0, "magnetic_order_without_4f_moments": "none"}, "notes_on_the_results": {"notes": ["Every transition is moved up by 1.41 eV, which makes the least direct gap 4.04 eV, as in HSE06. The band gap in HSE06 is 3.89 eV, and without phonons nothing is absorbed between the two.", "The transition across r²SCAN's least direct gap, at a point near k = (0.19, 0.19, 0.42), is forbidden or nearly so: its Kane energy 2|p|²/m is under 0.01 eV. The first transition at that point whose mean Kane energy is 1 eV or more lies 2.58 eV higher.", "The polarisations' onsets lie close together: their spread, from where one reaches 1 per μm to where all do, is 0.02 eV.", "Up to 11 eV, the mean ε₂, smoothed, has 5 peaks, of which the lowest in energy and the most prominent are 1.1 at 4.4 eV, 5.7 at 6.3 eV, 5.4 at 7.0 eV and 6.0 at 10.6 eV."], "on_the_method": {"known_error": "We have no test with 4f electrons held in the core, and in our tests on 54 other crystals with direct gaps over 1.2 eV, it missed the refractive index measured below the gap by 3% on average."}}, "run_times": {"this_property": ["Our DFT code, HSE06 single point with band energies (18 atoms, 36 k-points, bands at 7 k-points): 2.5 min on 16 vCPUs (AMD EPYC).", "Our DFT code, r²SCAN single point with independent-particle optics, 2 runs (18 atoms, 72 k-points): 16 s (1 k-point for the optics, 69 empty bands) and 5.1 min (94 empty bands) on 4 vCPUs (AMD EPYC).", "Together these used 62 vCPU-minutes."]}}